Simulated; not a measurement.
{"formula": "Cu(NH3)2Br", "space_group": "C2/c", "property": "Seebeck coefficient against doping and temperature", "of": {"carriers": "holes"}, "method": {"name": "Boltzmann equation at a constant relaxation time, on HSE06's bands with spin–orbit coupling, as our own script fitted them to its levels and r²SCAN's", "program": "The DFT code and BoltzTraP2 26.3.1", "known_error": "In our only tests with gaps over 1 eV in r²SCAN, on three oxides and TiCoSb, whose gaps reach 2.2 eV, it fell short of all 14 measured coefficients, typically by a third."}, "notes": ["BoltzTraP2 interpolated the bands from 392 k-points that symmetry leaves distinct, and misses further points near the edges by about 1 meV.", "Each mass is that of one parabolic band with as many holes and the same conductivity or Seebeck coefficient.", "While one sign of carrier conducts, the coefficient depends on how the relaxation time changes with energy, and not on its length. The second set of values has scattering in proportion to the density of states, which in doped crystals missed measurements by more, nearly always falling short, and sometimes had the wrong sign.", "The highest power factor is sought among the dopings of 10¹⁷ to 10²¹ per cm³ that give the coefficient the carriers' own sign, and leave the Fermi level within 0.5 eV of the gap.", "Doping only moves the Fermi level in the static crystal's bands, which is crude at 10²¹ per cm³. Phonon drag and polarons are left out, and whether the crystal can be so doped or so heated isn't calculated.", "The remaining notes are on the crystal's structure and ground state.", "r²SCAN+rVV10 puts Cu's and Ag's filled d levels too high, so such a compound's gap is typically 0.6 to 1.1 eV too narrow, and can close."], "caution": "Some of these results are doubtful; see the notes after them.", "values": {"net_doping_per_cm3": [1e+18, 1e+19, 1e+20, 1e+21], "seebeck_coefficient_microvolt_per_K": {"300 K": [605, 406, 210, 53], "600 K": [672, 474, 276, 96], "900 K": [710, 512, 314, 124]}, "seebeck_coefficient_with_scattering_by_density_of_states_microvolt_per_K": {"300 K": [586, 388, 193, 28], "600 K": [651, 453, 255, 87], "900 K": [698, 500, 303, 129]}, "seebeck_coefficient_by_axis_microvolt_per_K": {"best conducting": {"300 K": [608, 410, 213, 59], "600 K": [679, 480, 283, 103], "900 K": [718, 520, 322, 131]}, "second": {"300 K": [592, 394, 195, 11], "600 K": [638, 439, 240, 32], "900 K": [660, 462, 262, 52]}, "third": {"300 K": [580, 382, 193, 46], "600 K": [658, 460, 264, 79], "900 K": [696, 498, 300, 108]}}, "conductivity_over_relaxation_time_1e18_per_ohm_m_s": {"300 K": [0.025, 0.25, 2.5, 21], "600 K": [0.023, 0.23, 2.3, 20], "900 K": [0.021, 0.21, 2.1, 19]}, "conductivity_over_relaxation_time_by_axis_1e18_per_ohm_m_s": {"best conducting": {"300 K": [0.06, 0.6, 6.0, 56], "600 K": [0.058, 0.58, 5.8, 54], "900 K": [0.056, 0.56, 5.5, 53]}, "second": {"300 K": [0.015, 0.15, 1.4, 8.2], "600 K": [0.011, 0.11, 1.1, 6.5], "900 K": [0.0087, 0.087, 0.83, 5.2]}, "third": {"300 K": [0.00019, 0.0019, 0.017, 0.14], "600 K": [0.00015, 0.0015, 0.015, 0.12], "900 K": [0.00013, 0.0013, 0.013, 0.11]}}, "fermi_level_below_the_valence_band_top_eV": {"300 K": [-0.13, -0.07, 0.0, 0.15], "600 K": [-0.3, -0.18, -0.05, 0.14], "900 K": [-0.48, -0.3, -0.12, 0.12]}, "conductivity_mass_in_electron_masses": {"300 K": [1.1, 1.1, 1.1, 1.3], "600 K": [1.2, 1.2, 1.2, 1.4], "900 K": [1.3, 1.3, 1.3, 1.5]}, "seebeck_mass_in_electron_masses": {"300 K": [2.4, 2.4, 2.2, 1.8], "600 K": [2.0, 2.0, 2.0, 1.7], "900 K": [1.8, 1.8, 1.8, 1.6]}, "highest_power_factor_over_relaxation_time_1e10_W_per_m_K2_s": {"300 K": 11, "600 K": 23, "900 K": 33}, "doping_at_that_power_factor_per_cm3": {"300 K": 2e+20, "600 K": 4e+20, "900 K": 5e+20}, "seebeck_coefficient_at_that_power_factor_microvolt_per_K": {"300 K": 165, "600 K": 165, "900 K": 172}, "gap_of_these_bands_eV": 3.49}, "structure": {"cell": {"a": 6.652, "b": 12.671, "c": 5.655, "beta": 114.31}, "sites": [["Cu", "4a", 0, 0, 0], ["N", "8f", 0.1731, 0.1236, 0.0924], ["H", "8f", 0.0856, 0.1915, 0.0773], ["H", "8f", 0.216, 0.3806, 0.7172], ["H", "8f", 0.2383, 0.3689, 1.0181], ["Br", "4e", 0, 0.3701, 0.25]], "relaxed_in": "r²SCAN+rVV10", "starting_structure": "a measured one from the Crystallography Open Database"}, "ground_state": {"method": "r²SCAN+rVV10", "program": "dft", "energy_above_hull_meV_per_atom": 21, "magnetic_order": "none"}, "notes_on_the_results": {"notes": ["The bands are r²SCAN's, corrected by a fit to HSE06's own levels at 52 k-points. Near the edges the fit misses a point that is left out of it by about 1 meV, on average.", "The bands have a gap of 3.49 eV, against a gap of 2.39 eV in r²SCAN with spin–orbit coupling.", "Within 0.3 eV of their top, the valence bands have maxima at Γ (one valley).", "The values without an axis are for grains of all orientations side by side. In so low a symmetry the axes are the conductivity's principal ones, which are found anew at each doping and temperature. It can conduct under 5% as well along the third as it does at best, so the coefficient there is of little use."]}, "run_times": {"this_property": ["r²SCAN single point (20 atoms, 48 k-points): 5 s on 4 vCPUs (AMD EPYC).", "r²SCAN single point (20 atoms, 192 k-points): 10 s on 16 vCPUs (AMD EPYC).", "r²SCAN single point with band energies (20 atoms, 48 k-points, bands at 94 k-points): 8 s on 16 vCPUs (AMD EPYC).", "r²SCAN single point with band energies (20 atoms, 48 k-points, bands at 19 k-points): 11 s on 4 vCPUs (AMD EPYC).", "r²SCAN+SOC single point with band energies, 6 runs (20 atoms, 48 k-points): from 7 s (bands at 9 k-points) to 29 s (bands at 131 k-points) on 16 vCPUs, summing to 1.9 min.", "Gaussian-process model of a hybrid's correction to the bands, 3 runs: 1 to 2 s each on 4 vCPUs (AMD EPYC), summing to 4 s.", "HSE06+SOC single point with band energies, 2 runs (20 atoms, 20 k-points, light settings): 78 s (bands at 19 k-points) and 96 s (bands at 24 k-points) on 16 vCPUs (AMD EPYC).", "BoltzTraP2, band interpolation and Boltzmann transport (20 atoms, 4 bands, 392 irreducible k-points): 4 s on 4 vCPUs (AMD EPYC).", "BoltzTraP2, band interpolation and search for valleys (20 atoms, 4 bands, 392 irreducible k-points): 3 s on 4 vCPUs (AMD EPYC).", "Together these used 84 vCPU-minutes."]}}